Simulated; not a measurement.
{"formula": "ZrTiMn", "space_group": "Imma", "property": "optical response and colour of a metal", "method": {"name": "r²SCAN", "program": "dft", "known_error": "In our tests on 21 metals, its reflectance near 633 nm missed the measured one by 4 percentage points in the median, but by 19 to 28 in copper, TiN and AuAl₂, and in an earlier test by 38 in VN."}, "notes": ["The spectrum is that of independent particles, without local fields or spin–orbit coupling. The free electrons' damping isn't calculated, but taken as 0.1 eV. The transitions between bands are smeared by 0.1 eV, and their lifetimes, which would smooth peaks and dips, are left out.", "A reflectance is a flat surface's at normal incidence, and the colour is that of its mirror reflection in daylight. They and ε are means over polarisations. The film is free-standing and has that mean ε, and the sunlight is AM1.5G. The sphere is far smaller than the wavelength, and a value for a range is a mean over photon energy.", "These are the figures of the magnetic order that is given, and can change much with that order. The plasma energy and colour can be far off if the moments are false.", "The lowest plasmon is taken as the first energy at which ε₁ rises through zero with an ε₂ under 2, or under 5 if that zero is sharp. The strongest peak of energy loss can lie far higher. Over 8 eV ε₁ often grazes zero, so the plasmon can be many eV wide, and another zero could have counted. Its energy hasn't been tested against measurement.", "The remaining notes are on the crystal's structure and ground state.", "r²SCAN can give a metal moments that are too large, or that the real one lacks, and can choose the wrong order.", "r²SCAN's large moments on Mn made several metals' volumes over 5% too large in our tests."], "values": {"unscreened_plasma_energy_of_free_electrons_eV": 2.41, "least_unscreened_plasma_energy_over_polarisations_eV": 2.11, "polarisation_of_plasmon_and_onset": "along a", "lowest_plasmon_eV": 8.59, "interband_onset_eV": null, "reflectance_percent": {"450 nm": 49, "550 nm": 58, "633 nm": 56, "650 nm": 56}, "permittivity_at_633_nm": {"ε1": 0.74, "ε2": 24}, "interband_ε2": {"0.5 eV": 84, "0.75 eV": 61, "1 eV": 39, "1.25 eV": 26, "1.5 eV": 24, "2 eV": 24, "3 eV": 13, "5 eV": 10}, "colour_CIELAB": {"L*": 80, "a*": -4, "b*": 7, "C*": 8}, "sunlight_absorbed_by_an_opaque_piece_percent": 42, "daylight_through_a_10_nm_film_percent": 21, "width_of_hyperbolic_range_eV": 0.0, "absorption_of_a_small_sphere_in_water_um2_per_um3": {"400 to 700 nm": 15, "700 to 1350 nm": 5.2}, "mean_interband_ε2_from_800_to_2500_nm": 44}, "structure": {"cell": {"a": 5.392, "b": 5.388, "c": 7.537}, "sites": [["Zr", "4e", 0, 0.25, 0.6216], ["Ti", "4a", 0, 0, 0], ["Mn", "4c", 0.25, 0.25, 0.25]], "relaxed_in": "r²SCAN", "starting_structure": "a calculated one from the Alexandria database"}, "ground_state": {"method": "r²SCAN", "program": "dft", "energy_above_hull_meV_per_atom": 10, "magnetic_order": "ferrimagnetic"}, "notes_on_the_results": {"notes": ["The free electrons' plasma energy is 2.41 eV (2.7 along a, 2.1 along b and 2.4 along c). The plasmon is given for light polarised along a, where the crystal conducts best. That polarisation's ε₁ first rises through zero at 0.43 eV, but with an ε₂ of 108 that is too damped to count as a plasmon. The lowest zero that is sharp, or has little loss, is the plasmon at 8.59 eV.", "For light polarised along a, the ε₂ of the transitions between bands is already over 1 at 0.3 eV, the lowest energy that is looked at, so no onset is given. A clear window, in which it stays under 1 just above the plasmon, is looked for only where the plasmon lies under 5 eV.", "At 633 nm, by axis, ε is −0.12 + 23i along a, 1.1 + 25i along b and 1.2 + 24i along c.", "The absorption of a small sphere of it in water has no strong, clear peak between 0.5 and 5 eV, but rises to 49 μm² per μm³ by 5 eV. The sphere's plasmon needs ε₁ near −3.5 and a small ε₂.", "From 3.06 eV to 3.77 eV, ε₁ is negative for one polarisation and positive for another, and that is the widest of several such stretches. But to count as hyperbolic it has to be larger in size than ε₂ in both, and no such range is 0.05 eV wide. Within that stretch it comes nearest at 3.37 eV, where ε is −0.55 + 12i along a, −0.85 + 12i along b and 0.84 + 13i along c."]}, "run_times": {"this_property": ["r²SCAN single point with independent-particle optics (6 atoms, 9×9×9 k-mesh, 105 bands, k·p interpolation between the k-points, spin-polarised): 3.4 min on 4 vCPUs (AMD EPYC)."]}}